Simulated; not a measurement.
{"formula": "K2Ca(CO3)2", "space_group": "R-3m", "property": "dielectric response", "method": {"name": "r²SCAN perturbation theory, at 0 K", "program": "dft", "known_error": "In our tests against measurements, in r²SCAN, electronic permittivities of main-group and closed-shell compounds were typically 4% too high (65 crystals), and static ones under 20 were 4% off (85, mostly measured at room temperature)."}, "notes": ["The indices and the reflectance, at normal incidence, hold well below the gap and above the vibrations, and the polarisability is by Clausius and Mossotti's relation. A single permittivity is a mean over directions, and the single index and the reflectance follow from the mean electronic permittivity. The principal indices are listed lowest first, and the birefringence is their spread.", "Tensors have x along a and y in the plane of a and b, and a Born tensor is that of the atom at its site's listed position, with a row for each direction of the field.", "The listed frequencies are harmonic, at Γ and transverse, with each degenerate set given once. Stability away from Γ wasn't calculated.", "The remaining notes are on the crystal's structure and ground state.", "The gap in r²SCAN is typically 20 to 30% too narrow, by our tests."], "structure": {"cell": {"a": 5.381, "c": 17.994}, "sites": [["K", "6c", 0, 0, 0.2088], ["Ca", "3a", 0, 0, 0], ["C", "6c", 0, 0, 0.4125], ["O", "18h", 0.1382, 0.8618, 0.5871]], "relaxed_in": "r²SCAN", "starting_structure": "a measured one from the Crystallography Open Database"}, "values": {"static_permittivity": 6.53, "electronic_permittivity": 2.47, "ionic_permittivity": 4.06, "refractive_index": 1.57, "principal_refractive_indices": [1.465, 1.622, 1.622], "birefringence": 0.157, "reflectance_below_the_gap": 0.049, "electronic_polarisability_Å3_per_formula_unit": 11.8, "static_permittivity_tensor": [[6.67, 0, 0], [0, 6.67, 0], [0, 0, 6.23]], "electronic_permittivity_tensor": [[2.63, 0, 0], [0, 2.63, 0], [0, 0, 2.15]], "born_charges_e": [{"site": "K", "mean": 1.19, "tensor": [[1.22, 0, 0], [0, 1.22, 0], [0, 0, 1.11]]}, {"site": "Ca", "mean": 2.59, "tensor": [[2.7, 0, 0], [0, 2.7, 0], [0, 0, 2.36]]}, {"site": "C", "mean": 2.21, "tensor": [[3.17, 0, 0], [0, 3.17, 0], [0, 0, 0.29]]}, {"site": "O", "mean": -1.56, "tensor": [[-2.3, 0.67, -0.19], [0.67, -1.53, 0.11], [-0.1, 0.06, -0.86]]}], "infrared_active_frequencies_cm-1": [126, 157, 177, 283, 292, 690, 852, 1100, 1432], "permittivity_that_each_adds": [1.07, 0.8, 0.34, 1.24, 0.27, 0.0, 0.02, 0.0, 0.31], "other_optical_frequencies_cm-1": [69, 108, 132, 156, 165, 227, 238, 690, 873, 1103, 1411], "highest_polar_longitudinal_frequency_cm-1": 1558}, "measured": ["The measured refractive index is 1.453, for visible light polarised along c (quoted by Fleischer et al., U.S. Geological Survey Bulletin 1627, 1984).", "The measured refractive index is 1.605, for visible light polarised in the basal plane (quoted by Fleischer et al., U.S. Geological Survey Bulletin 1627, 1984).", "An index that is measured with visible or near-infrared light lies above its long-wavelength limit, and the more so the nearer the light is to the gap.", "Measured: highest zone-centre phonon 1401 cm⁻¹ (Raman spectroscopy)."], "ground_state": {"method": "r²SCAN", "program": "dft", "energy_above_hull_meV_per_atom": 0, "magnetic_order": "none"}, "notes_on_the_results": {"notes": ["Of the 4.06 that the ions add to the mean permittivity, 1.24 comes from the vibration at 283 cm⁻¹ (kinetic energy 51% Ca and 46% O), 1.07 from that at 126 cm⁻¹ (65% K and 27% O) and 0.80 from that at 157 cm⁻¹ (66% K, 18% O and 11% Ca). The polar vibrations' mean frequency, weighted by what each adds and taken over inverse squares, is 177 cm⁻¹.", "The lowest optical vibration's kinetic energy is 75% O and 16% K, and the highest one's 74% C and 26% O.", "The structure's symmetry forbids piezoelectricity."]}, "run_times": {"this_property": ["r²SCAN DFPT Γ-point phonons, permittivity and Born charges with their ground state (11 atoms, 108 k-points, further k-points of its own for the field's response): 17 s on 16 vCPUs (AMD EPYC)."]}}